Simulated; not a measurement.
{"material": "amorphous SiO₂/largely crystalline HfO₂ with an oxide layer of 75% In and 25% Lu", "family": "dipole layers between amorphous silica and largely crystalline hafnia", "design": {"dopant": "In", "codopant": "Lu", "share": 25}, "added_cations_1e14_per_cm2": {"In": 5.44, "Lu": 1.81}, "method": "Learned potentials made this structure. NEP89 quenched the two films, and PET-MAD relaxed them, and then, with every mass set to 25 u, melted the middle of the stack at 5000 K, held it at 3200 K for 4.5 ps, cooled it to 1400 K in 9 ps and then to 100 K, and relaxed it. r²SCAN at 500 eV (PAW, Γ point, dipole correction) then relaxed it for up to 12 steps, towards 0.12 eV/Å. Atoms tagged 0 stayed where the potentials put them, and those tagged 2 moved as one body. The undoped stacks' and crystalline oxides' values were calculated beforehand in the DFT code, with the same PAW files. A threshold shift is the vacuum step of a blank, which is the same stack with a layer of HfO₂, less this stack's.", "check_against_measurements": "This method missed its check: for six elements, differences between mean shifts were 0.32 V off, where 0.25 was allowed and predicting no change gives 0.44. That supports a large change's direction, and not its size. The other quantities are unchecked. No measured shift was compared for In. No measured shift was compared for Lu.", "limits": "There is no silicon channel, gate metal or fixed charge, and the layer was put at the interface by hand. The potentials have no explicit long-range electrostatics. PET-MAD's energies favour large dipoles more than r²SCAN's do, so it probably exaggerates differences between layers. The slab's free faces can set its gap. The melt's height is fixed by an assumed volume for each oxide, which the added thickness mostly repeats.", "note": "This is one small glass. Its step scatters from glass to glass by 0.6 to 1.2 V, depending on the layer, so only the mean of many is a prediction. A state's shares are as the DFT code divides it among the atoms, and another division would give other shares.", "zero_of_the_shifts": "The blank only adds HfO₂ to HfO₂, which should shift nothing, yet its vacuum step lies 0.26 ± 0.05 V from that of the stack with no layer, for an unknown cause. So the zero of these shifts is unsure by about that much, and those from the blank were mostly more negative than the measured ones. This layer's mean shift is negative from the blank and positive from the stack with no layer, so the calculation doesn't show which way it moves a threshold.", "threshold_shift_of_all_cells_V": {"mean": -0.205, "standard_error": 0.072, "cells": 127, "mean_from_the_stack_with_no_layer": 0.057}, "r2SCAN": {"vacuum_step_hafnia_less_silica_eV": -1.908, "slab_gap_eV": 2.896, "highest_filled_state_shares": {"O": 0.95, "Si": 0.01, "Hf": 0.04, "Lu": 0.0, "In": 0.0}, "lowest_empty_state_shares": {"O": 0.55, "Si": 0.03, "Hf": 0.06, "Lu": 0.01, "In": 0.36}, "threshold_shift_V": -0.036, "largest_force_left_eV_per_angstrom": 0.09, "dopants": {"In": {"effective_coordination_number": 4.59, "oxygen_bond_angstrom": 2.13, "share_of_its_oxygens_on_Si": 0.58, "share_of_its_oxygens_on_Hf": 0.54}, "Lu": {"effective_coordination_number": 4.57, "oxygen_bond_angstrom": 2.157, "share_of_its_oxygens_on_Si": 0.78, "share_of_its_oxygens_on_Hf": 0.0}}, "Si_O_Si_bridges": 38, "oxygens_on_one_Si": 20, "O_O_bonds": 0}, "structure_from_the_learned_potentials": {"cell_angstrom": [10.5, 10.5, 29.0], "elements": "O O O O O Si Si O Si Si Si Si O O O O O O Si O O O Si O Si Si O Si Si O O O O O O Si O O O O Si O O O O Si Si Si O O O Si Si Si O O O O O O O Si O O O Si O O Si Si O O Hf Hf O Hf Hf O Hf O O O O O Hf O O O O Hf O O Hf Hf Hf Hf Hf O Hf O O Hf Hf O O O O O O O O Hf O O Hf O Hf O O O O O Hf O O Hf O O O O O Hf O O O O Hf O Hf O O O Hf O Lu In O O In O O O O O In Lu O In In O O O O In", "tags": "11100010101011010011110001001100010111001110101101010011110111000111000021212112221112111112212111112221211122222222222121111112212221112112122211111111111111111111", "positions_angstrom": [[7.56, 0.743, 9.883], [1.08, 8.226, 9.528], [5.973, 1.762, 12.112], [3.056, 2.138, 5.237], [9.836, 2.84, 7.53], [6.588, 8.017, 8.487], [10.402, 8.22, 10.645], [6.633, 6.939, 7.283], [2.645, 8.238, 9.207], [5.746, 5.693, 6.795], [5.967, 6.496, 15.538], [9.728, 3.36, 5.976], [9.43, 9.47, 10.357], [5.585, 5.413, 16.701], [7.892, 8.933, 8.332], [9.608, 1.932, 11.936], [4.562, 0.267, 6.404], [6.863, 2.815, 7.47], [6.278, 6.838, 11.459], [0.275, 5.235, 13.227], [7.533, 6.877, 15.501], [6.421, 7.412, 9.956], [1.737, 2.535, 6.071], [1.404, 1.349, 7.147], [3.181, 6.99, 6.65], [0.119, 5.505, 10.015], [0.522, 5.616, 8.479], [4.098, 9.515, 7.271], [7.441, 0.899, 16.744], [3.72, 10.122, 12.524], [2.936, 9.624, 8.423], [5.341, 8.984, 8.16], [10.031, 4.957, 6.101], [1.393, 3.219, 11.819], [1.696, 6.51, 6.249], [0.078, 2.691, 10.947], [3.43, 8.298, 10.601], [1.223, 9.907, 14.067], [3.284, 7.019, 8.285], [5.412, 4.876, 8.156], [4.432, 9.25, 11.418], [0.515, 1.792, 9.648], [5.524, 5.421, 11.43], [1.871, 3.975, 6.839], [5.421, 5.685, 14.214], [6.883, 3.196, 5.875], [0.756, 8.418, 13.742], [1.582, 4.775, 12.291], [3.531, 8.483, 6.148], [9.892, 7.963, 14.52], [0.426, 2.668, 5.115], [1.657, 0.734, 14.882], [5.512, 3.273, 8.27], [0.095, 1.511, 8.102], [9.68, 6.772, 10.416], [7.609, 6.941, 12.306], [1.487, 5.644, 10.911], [0.496, 8.294, 12.146], [6.562, 4.777, 5.746], [5.583, 2.508, 9.713], [2.26, 0.321, 16.326], [8.561, 10.155, 9.165], [9.449, 0.382, 8.005], [4.343, 6.039, 6.07], [8.344, 2.953, 5.268], [6.147, 1.208, 10.556], [5.336, 10.274, 10.542], [5.214, 7.979, 12.229], [0.892, 5.282, 6.941], [4.426, 1.811, 6.028], [4.299, 2.592, 7.451], [5.72, 2.302, 5.18], [7.451, 1.764, 23.455], [0.419, 2.571, 19.809], [2.198, 0.62, 23.874], [0.206, 8.191, 19.697], [3.951, 1.771, 23.454], [5.69, 9.534, 20.236], [4.632, 1.002, 13.682], [2.195, 5.874, 23.882], [0.448, 3.024, 21.876], [9.198, 8.314, 23.824], [5.918, 6.896, 20.245], [2.469, 4.921, 16.379], [4.143, 2.596, 19.83], [5.703, 0.62, 23.878], [5.294, 10.181, 14.851], [0.329, 1.633, 15.001], [2.475, 1.433, 19.578], [7.283, 8.367, 19.757], [9.37, 4.282, 20.212], [0.446, 5.549, 22.068], [3.946, 7.024, 23.452], [1.892, 10.44, 18.204], [9.199, 9.682, 22.345], [2.216, 5.086, 18.478], [7.572, 2.781, 19.718], [5.599, 4.195, 20.254], [9.411, 5.384, 18.456], [10.127, 6.316, 16.726], [9.196, 5.872, 23.885], [0.448, 1.767, 23.455], [5.7, 9.685, 22.349], [5.869, 1.725, 19.723], [5.698, 5.876, 23.881], [2.128, 9.087, 20.014], [3.807, 9.472, 18.035], [2.229, 4.026, 20.173], [7.451, 0.299, 22.057], [5.698, 3.062, 23.829], [9.199, 3.059, 23.837], [2.198, 9.688, 22.346], [2.195, 8.315, 23.818], [0.447, 8.275, 21.865], [7.449, 7.021, 23.454], [0.447, 0.302, 22.059], [9.198, 4.431, 22.363], [7.458, 3.022, 21.876], [5.694, 8.316, 23.824], [7.732, 9.727, 16.961], [3.949, 8.276, 21.866], [9.733, 4.009, 15.398], [5.366, 9.426, 16.723], [9.108, 9.316, 20.256], [3.662, 6.445, 18.883], [5.642, 5.549, 18.776], [4.06, 3.811, 18.146], [7.453, 8.271, 21.868], [3.947, 5.548, 22.069], [0.404, 3.9, 18.133], [3.952, 0.302, 22.062], [5.698, 4.436, 22.36], [2.2, 3.061, 23.829], [7.508, 4.636, 18.476], [9.185, 1.752, 20.199], [8.799, 7.285, 18.807], [0.446, 7.023, 23.451], [5.861, 0.87, 17.052], [4.186, 8.276, 19.669], [9.197, 0.615, 23.875], [0.758, 6.308, 19.237], [7.45, 5.548, 22.068], [2.195, 4.434, 22.358], [3.95, 3.024, 21.872], [8.681, 6.027, 13.753], [9.955, 2.414, 16.715], [8.076, 1.37, 15.341], [0.385, 1.284, 18.181], [9.183, 8.196, 16.528], [5.135, 2.903, 14.466], [8.118, 1.967, 17.798], [4.892, 7.721, 15.524], [1.905, 7.364, 14.286], [5.984, 7.936, 18.082], [5.887, 4.006, 12.834], [9.075, 2.515, 13.85], [2.825, 1.594, 14.193], [3.816, 6.926, 13.604], [4.247, 3.926, 15.95], [2.935, 5.043, 13.128], [7.836, 4.141, 13.353], [9.91, 4.098, 10.371], [0.408, 9.01, 17.885], [0.837, 5.448, 15.249]]}, "structure_after_r2SCAN": {"cell_angstrom": [10.5, 10.5, 29.0], "elements": "O O O O O Si Si O Si Si Si Si O O O O O O Si O O O Si O Si Si O Si Si O O O O O O Si O O O O Si O O O O Si Si Si O O O Si Si Si O O O O O O O Si O O O Si O O Si Si O O Hf Hf O Hf Hf O Hf O O O O O Hf O O O O Hf O O Hf Hf Hf Hf Hf O Hf O O Hf Hf O O O O O O O O Hf O O Hf O Hf O O O O O Hf O O Hf O O O O O Hf O O O O Hf O Hf O O O Hf O Lu In O O In O O O O O In Lu O In In O O O O In", "tags": "11100010101011010011110001001100010111001110101101010011110111000111000021212112221112111112212111112221211122222222222121111112212221112112122211111111111111111111", "positions_angstrom": [[7.612, 0.732, 9.879], [1.105, 8.203, 9.52], [6.114, 1.741, 12.09], [3.056, 2.138, 5.237], [9.836, 2.84, 7.53], [6.588, 8.017, 8.487], [10.456, 8.206, 10.658], [6.633, 6.939, 7.283], [2.671, 8.241, 9.215], [5.746, 5.693, 6.795], [6.204, 6.433, 15.523], [9.728, 3.36, 5.976], [9.46, 9.434, 10.353], [5.889, 5.346, 16.701], [7.892, 8.933, 8.332], [9.75, 1.929, 11.982], [4.562, 0.267, 6.404], [6.863, 2.815, 7.47], [6.372, 6.795, 11.437], [0.452, 5.153, 13.248], [7.763, 6.84, 15.454], [6.458, 7.386, 9.94], [1.737, 2.535, 6.071], [1.404, 1.349, 7.147], [3.181, 6.99, 6.65], [0.209, 5.485, 10.035], [0.522, 5.616, 8.479], [4.098, 9.515, 7.271], [7.73, 0.845, 16.746], [3.904, 10.061, 12.613], [2.936, 9.624, 8.423], [5.341, 8.984, 8.16], [10.031, 4.957, 6.101], [1.549, 3.187, 11.766], [1.696, 6.51, 6.249], [0.193, 2.671, 10.954], [3.448, 8.331, 10.613], [1.441, 9.902, 14.011], [3.284, 7.019, 8.285], [5.412, 4.876, 8.156], [4.509, 9.212, 11.43], [0.553, 1.772, 9.638], [5.71, 5.337, 11.419], [1.871, 3.975, 6.839], [5.599, 5.614, 14.224], [6.883, 3.196, 5.875], [0.942, 8.418, 13.722], [1.745, 4.734, 12.265], [3.531, 8.483, 6.148], [10.083, 7.98, 14.51], [0.426, 2.668, 5.115], [1.926, 0.676, 14.883], [5.512, 3.273, 8.27], [0.095, 1.511, 8.102], [9.765, 6.733, 10.496], [7.694, 6.979, 12.287], [1.598, 5.621, 10.896], [0.595, 8.301, 12.14], [6.562, 4.777, 5.746], [5.597, 2.479, 9.701], [2.52, 0.167, 16.301], [8.59, 10.132, 9.165], [9.449, 0.382, 8.005], [4.343, 6.039, 6.07], [8.344, 2.953, 5.268], [6.196, 1.191, 10.53], [5.39, 10.253, 10.546], [5.274, 7.896, 12.186], [0.892, 5.282, 6.941], [4.426, 1.811, 6.028], [4.299, 2.592, 7.451], [5.72, 2.302, 5.18], [7.828, 1.666, 23.459], [0.806, 2.494, 19.817], [2.575, 0.522, 23.878], [0.563, 8.092, 19.705], [4.327, 1.672, 23.458], [6.056, 9.446, 20.244], [4.904, 0.936, 13.706], [2.572, 5.776, 23.886], [0.824, 2.926, 21.88], [9.575, 8.216, 23.828], [6.281, 6.813, 20.237], [2.77, 4.87, 16.367], [4.507, 2.512, 19.83], [6.08, 0.522, 23.882], [5.629, 10.118, 14.846], [0.619, 1.6, 15.026], [2.842, 1.346, 19.592], [7.644, 8.285, 19.765], [9.725, 4.217, 20.211], [0.822, 5.451, 22.072], [4.322, 6.926, 23.456], [2.243, 10.342, 18.205], [9.575, 9.583, 22.349], [2.582, 5.018, 18.477], [7.938, 2.708, 19.726], [5.956, 4.117, 20.254], [9.763, 5.293, 18.426], [10.446, 6.32, 16.734], [9.572, 5.774, 23.889], [0.824, 1.669, 23.459], [6.076, 9.587, 22.353], [6.238, 1.65, 19.748], [6.074, 5.778, 23.885], [2.488, 8.996, 20.021], [4.158, 9.398, 18.037], [2.603, 3.95, 20.18], [7.827, 0.201, 22.061], [6.074, 2.964, 23.833], [9.576, 2.96, 23.841], [2.574, 9.59, 22.35], [2.572, 8.217, 23.822], [0.824, 8.177, 21.869], [7.825, 6.923, 23.458], [0.824, 0.204, 22.063], [9.574, 4.333, 22.366], [7.834, 2.924, 21.88], [6.071, 8.218, 23.828], [8.041, 9.674, 16.94], [4.326, 8.178, 21.87], [10.004, 3.964, 15.548], [5.704, 9.347, 16.715], [9.471, 9.229, 20.266], [4.026, 6.37, 18.885], [6.003, 5.469, 18.772], [4.39, 3.723, 18.143], [7.83, 8.173, 21.872], [4.324, 5.45, 22.073], [0.778, 3.824, 18.14], [4.328, 0.204, 22.066], [6.075, 4.338, 22.364], [2.577, 2.963, 23.833], [7.862, 4.548, 18.464], [9.567, 1.694, 20.193], [9.153, 7.172, 18.855], [0.823, 6.925, 23.455], [6.154, 0.804, 17.065], [4.544, 8.195, 19.667], [9.574, 0.517, 23.879], [1.115, 6.221, 19.228], [7.827, 5.45, 22.072], [2.572, 4.336, 22.362], [4.327, 2.926, 21.876], [8.887, 6.112, 13.661], [10.279, 2.321, 16.772], [8.342, 1.349, 15.351], [0.763, 1.208, 18.194], [9.483, 8.159, 16.538], [5.428, 2.835, 14.469], [8.444, 1.858, 17.826], [5.117, 7.654, 15.544], [2.075, 7.344, 14.252], [6.348, 7.866, 18.075], [6.144, 3.949, 12.827], [9.346, 2.563, 13.922], [3.114, 1.556, 14.254], [3.992, 6.865, 13.646], [4.548, 3.848, 15.958], [3.098, 5.012, 13.095], [8.077, 4.18, 13.408], [10.012, 4.078, 10.402], [0.742, 8.944, 17.914], [1.087, 5.372, 15.258]]}, "run_times": ["melt and quench of 2 cells with the learned potential PET-MAD, 64 runs (164 atoms): 2,206 to 5,253 s each on 4 vCPUs (AMD EPYC, Intel Xeon).", "r²SCAN relaxation, 128 runs (164 atoms): 121 to 874 s each on 16 vCPUs (AMD EPYC, Intel Xeon).", "HSE06 single point, 4 runs (164 atoms): 380 to 559 s each on 16 vCPUs (AMD EPYC)."]}